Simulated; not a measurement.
{"formula": "W3Mo", "space_group": "P4/mmm", "property": "plasma frequency and Fermi velocity", "method": {"name": "r²SCAN", "program": "The DFT code and BoltzTraP2 26.3.1", "known_error": "In our tests on 28 metals, its plasma frequencies missed the measured ones by 13% in the median and were mostly too high, most of all in the magnets Fe and FeSn, at 1.7 and 2.6 times the measured."}, "notes": ["BoltzTraP2 interpolated the bands from 5040 irreducible k-points. The sums over the Fermi surface are at 300 K, without spin–orbit coupling. The plasma frequency is Drude's, unscreened. All electrons are taken to have one mean free path λ, which isn't calculated. Correlations that make electrons heavier are left out."], "values": {"plasma_frequency_eV": 7.45, "rms_fermi_velocity_1e5_m_per_s": 8.96, "resistivity_times_mean_free_path_1e-16_ohm_m2": 8.3, "lowest_plasma_frequency_eV": 7.43, "highest_plasma_frequency_eV": 7.48, "resistivity_times_mean_free_path_along_best_axis_1e-16_ohm_m2": 8.27, "resistivity_times_mean_free_path_along_worst_axis_1e-16_ohm_m2": 8.32}, "structure": {"cell": {"a": 4.475, "c": 3.164}, "sites": [["W", "1a", 0, 0, 0], ["W", "2e", 0, 0.5, 0.5], ["Mo", "1c", 0.5, 0.5, 0]], "relaxed_in": "r²SCAN", "starting_structure": "a calculated one from the Alexandria database"}, "ground_state": {"method": "r²SCAN", "program": "dft", "energy_above_hull_meV_per_atom": 3, "magnetic_order": "none"}, "notes_on_the_results": {"notes": ["The plasma frequency is 7.43 eV in the ab plane and 7.48 along c, with a root mean square of 7.45.", "The resistivity times λ is 8.32 × 10⁻¹⁶ Ω m² in the ab plane and 8.27 along c, with a harmonic mean of 8.30."]}, "run_times": {"this_property": ["r²SCAN single point with band energies, 7 runs (4 atoms, 686 k-points): from 7 s (bands at 320 k-points) to 19 s (bands at 720 k-points) on 4 vCPUs, summing to 92 s.", "r²SCAN single point with band energies, 4 runs (4 atoms, 686 k-points): from 7 s (bands at 1,680 k-points) to 10 s (bands at 1,914 k-points) on 16 vCPUs (AMD EPYC), summing to 34 s.", "BoltzTraP2, band interpolation and Boltzmann transport, 4 runs (4 atoms, 8 bands): from 14 s (294 irreducible k-points) to 32 s (1,914 irreducible k-points) on 4 vCPUs (Intel Xeon), summing to 76 s.", "BoltzTraP2, band interpolation and Boltzmann transport (4 atoms, 8 bands, 5,040 irreducible k-points): 2.2 min on 32 vCPUs (Intel Xeon).", "Together these used 90 vCPU-minutes."]}}